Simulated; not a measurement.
{"formula": "SrCa8Mg4", "space_group": "I4/mmm", "property": "Bader charges", "method": {"name": "r²SCAN, with Bader's analysis of the density", "program": "our DFT code", "known_error": "In our tests on over 100 crystals, our DFT code's and VASP's mean charges of an element differed by 0.01 e in the median, and by about 0.3 e at most, in perchlorates, where our DFT code's match a calculation with all the electrons."}, "notes": ["Sites are numbered by element in the order of the structure's list, and are given only where an element's atoms differ by 0.05 e or more.", "A Bader charge is not an oxidation state: in a salt it's usually smaller, and in an alloy it also counts how the atoms share the space.", "Our own script averages the atoms' charges, and gives any maximum of the density on a bond between two like atoms of a non-metal or metalloid to those atoms.", "Electrons between the atoms, as in an electride, count as an atom's unless the density has a maximum there."], "caution": "The crystal's structure or ground state is in some doubt; see the notes after the results.", "values": {"mean_charges_e": {"Sr": 1.15, "Ca": 0.92, "Mg": -2.12}, "charges_of_unlike_sites_e": {"Ca1": 1.02, "Ca2": 0.81}, "mean_basin_volumes_Å3": {"Sr": 30.1, "Ca": 25.1, "Mg": 64.0}}, "structure": {"cell": {"a": 11.97, "c": 6.791}, "sites": [["Sr", "2a", 0, 0, 0], ["Ca", "8i", 0.3438, 0, 0], ["Ca", "8j", 0.2852, 0.5, 0], ["Mg", "8f", 0.25, 0.25, 0.25]], "relaxed_in": "r²SCAN", "starting_structure": "a calculated one from the Alexandria database"}, "ground_state": {"method": "r²SCAN", "program": "our DFT code", "energy_above_hull_meV_per_atom": 49, "magnetic_order": "ferromagnetic", "kind_of_order_is_decided_in_this_method": false}, "notes_on_the_results": {"notes": ["The remaining notes are on the crystal's structure and ground state.", "The magnetic order is undecided, since no order with opposed spins was tried. DFT often gives a metal weak moments that the real one lacks, so this one's may not be real."]}, "run_times": {"this_property": ["Our DFT code, r²SCAN single point with Bader charges (13 atoms, 180 k-points, spin-polarised): 42 s on 16 vCPUs (AMD EPYC)."]}}